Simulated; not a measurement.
{"reaction": "[In(H₂O)₆]³⁺ + NO₃⁻ ⇌ [In(NO₃)(H₂O)₅]²⁺ + H₂O", "what": "Binding of NO₃⁻, to give In(III) with 1 × nitrate, at a net charge of +2", "ligand": {"name": "nitrate", "as_a_neutral_molecule": "HNO₃", "SMILES_without_its_movable_protons,_and_with_its_donors_numbered": "[O-:1][N+]([O-:2])=[O:3]"}, "about": "An equilibrium in water at 25 °C and infinite dilution, of the sort that decides what wet etches, cleans and polishes dissolve and keep in solution. A complex here has one central atom, and is given in its lowest form found, with whatever number of bound waters that has. Ions and ligands are crossed to fill series, so many of these species would really precipitate, polymerise or react further, or form too slowly to be seen, and none of that is considered.", "series": ["Binding of NO₃⁻, to give M(III) with 1 × nitrate, at a net charge of +2", "Binding of L, with a charge of −1, to give In(III) with 1 × L, at a net charge of +2", "Binding of NO₃⁻, to give In(III) with n × nitrate, at a net charge of +3 − n"], "method": {"solvent": "There are two models of the water, both inside a continuum. The fuller one gives each solute 12 explicit outer waters, beyond any that are bound to its centre. The other has no outer waters. The continuum has no hydrogen bonds, and hydrates small or highly charged ions too weakly, so without outer waters a reaction that neutralises charge is often too favourable by many powers of ten.", "structures": "The learned potential OrbMol-v2, with a cheap continuum and corrections from DFT, searched the number of bound waters, the donors, the protons' places, the shape and the conformation. The lowest forms were then relaxed in B3LYP-D4 by PySCF, in C-PCM water with SMD's radii, with def2-SVP on H to F, def2-TZVP on heavier atoms (less the main groups' f functions), and diffuse functions on N, chalcogens and halogens. They were ranked by their free energy in ωB97M-V, the main method, less 8 kJ/mol for each bound water, which is our estimate of its gain from outer waters. The lowest was given outer waters, as were any close second and any likely form with one or two more bound waters, which may last only among outer ones. The lowest of those was then taken, by that method and the potential's vibrations, or by DFT's own where those were in doubt. It's used in every method. The model with no outer waters uses the form from which that cluster was begun, which needn't be its own lowest. Except under its clusters, a species is described below as it is with no outer waters.", "outer_waters": "The learned potential searched about 250 arrangements of the outer waters on that form, and B3LYP-D4 relaxed the whole of the likeliest cluster in which the solute keeps its protons and ligands. Its vibrations are from one-sided differences of DFT's forces, less the potential's estimate of their anharmonic error. A solute X has the chemical potential of X(H₂O)₁₂, less that of (H₂O)₁₂ at a twelfth of the liquid's concentration. One minimum so stands for the liquid's many arrangements. Bound waters may come off as it relaxes, which leaves more than 12 outer ones, and those further ones are subtracted at water's own chemical potential. The solute's conformation isn't searched again among the waters, so it may keep an inner hydrogen bond that they would really open. A free ligand, or an ion with only water's ligands, usually has the mean of two or three independent searches. Any CCSD(T) value with outer waters is ωB97M-V's, plus what CCSD(T) changes in the reaction without them, in which each proton is for this counted as H₃O⁺ less H₂O. There is none if a species has another form among the waters.", "free_energies": "All methods share the terms for nuclear motion: a rigid rotor with B3LYP-D4's unscaled harmonic vibrations, from differences of its forces, with Grimme's free-rotor entropy for modes under about 100 cm⁻¹. Small imaginary wavenumbers, which waters' nearly free turns often give, count as real. The terms include the spin's multiplicity and the symmetry number, which for a complex and its clusters is that of its donors on the nearest ideal polyhedron, halved if it's chiral and its ligand isn't. A linear complex has the whole molecule's, if that is larger. Other forms, conformers and orbital degeneracy aren't counted. Solutes are at 1 mol/L, and water is the pure liquid.", "energies": "Final energies are single points by PySCF, in the def2-TZVPD basis with density fitting, in SMD's continuum of water at 25 °C, with SMD18's radii for Br and I and at least 2 Å for each metal. Elements past Kr have def2's scalar-relativistic core potentials, and there is no other relativity, no spin–orbit coupling and no counterpoise correction. The second continuum is C-PCM, with 1.2 times the van der Waals radii (1.32 Å for H, and at least 2.4 Å for metals) and no surface tensions. The values in a vacuum are on the same structures. There most ions with two or more negative charges don't bind their last electrons, which only the basis holds in. CCSD(T) is a composite estimate of its basis limit in a vacuum, with ωB97M-V's solvation energy added: Hartree–Fock in quadruple zeta, MP2's correlation extrapolated from triple and quadruple zeta (both by PySCF), and Psi4's DLPNO-CCSD(T) less its local MP2 in triple zeta, with its normal cut-offs, but for a tight one on pairs and looser ones on triples. The bases are jun-cc-pV(n+d)Z for H, B to F and Al to Cl, cc-pwCVnZ for the d block, and aug-cc-pwCVnZ less its highest diffuse shell for the heavier p block, with core potentials from Cu on. The d block's outer cores and the heavier p block's d shells are correlated, and other cores are frozen. On 14 small reactions of ours, the local approximation was 0.014 eV (0.6% of their mean size) from canonical CCSD(T) on average, and at most 0.04 eV (3%), and bound every complex a little too weakly.", "water": "With outer waters, a water molecule's chemical potential is the step from (H₂O)₁₂ to (H₂O)₁₃, by the means of about 16 searches of each. Without them, it's that of one molecule in the continuum, at 55.34 mol/L.", "properties": "Charges, spins and Wiberg's bond orders are of ωB97M-V's orbitals in SMD, in intrinsic atomic orbitals that are built on the free atoms' Hartree–Fock orbitals. The frontier levels are that calculation's too, where the lowest empty one is often a diffuse state, and the dipole is about the centre of mass.", "tests": "Of 464 species that were searched again with twice the starts, 13 came out over 14 kJ/mol lower with outer waters, which is 2.5 powers of ten in a constant, and 13 as much higher. The largest fall was 25 kJ/mol. Of 925 searches of outer waters on ions that had several, 1 ended over 25 kJ/mol above their middle one, or the lower of two. Such a stray is left out, but wouldn't be noticed in a complex with a ligand, which nearly always has only one. In 189 reactions with no outer waters, ωB97M-V/def2-QZVPPD was 2.9 kJ/mol from the main method on average (4.2% of their free energies' mean size). In 189 reactions with no outer waters, ωB97M-V by Psi4 was 0.9 kJ/mol from the main method on average (1.3% of their free energies' mean size).", "runs": "The runs below include those on rival forms, whose warnings needn't apply to the forms that are used."}, "results": [{"model": "with 12 outer waters", "equation": "[In(H₂O)₆]³⁺ + NO₃⁻ ⇌ [In(NO₃)(H₂O)₅]²⁺ + H₂O", "known_error": "Against 553 binding constants that were measured, or follow from measured constants, ωB97M-V's values with 12 outer waters were 2.5 powers of ten off on average (50% of their mean size), with a mean error of +1.8. The other methods' average misses were: PBE0-D3(BJ) 3.3, r²SCAN-D4 2.9, CCSD(T) 2.5 (on 131). Between like-charged cases that differ only in the ion or the ligand, the 2741 changes were off by 67% of their measured mean size, and 92% of the 1754 of a power of ten or more had the right sign. Within one oxidation state, the 2708 changes were off by 67% of their measured mean size, and 92% of the 1736 of a power of ten or more had the right sign. The check of ωB97M-V, whose marks were 2 powers of ten, 50% and 85%, was missed. For the 270 with a ligand that we class, like this one, as binding by one donor, the mean error was +0.3, with a standard deviation of 1.9. For the 51 with this case's charges, the mean error was +0.3, with a standard deviation of 2.1. For the 17 with this ion, the mean error was +0.4, with a standard deviation of 2.4. For the 27 with this ligand, the mean error was +0.6, with a standard deviation of 1.5.", "scatter": "Independent searches of one solute's outer waters scatter by about 6 kJ/mol, which here is a standard deviation of about 1.4 in the value.", "log₁₀ K of binding": {"ωB97M-V": -1.1, "PBE0-D3(BJ)": -0.9, "r²SCAN-D4": -0.9, "CCSD(T)": 0.4}, "agreement": "The 4 methods differ in sign, and span 1.5, or 136% of ωB97M-V's value. They share the structures and the model of the water, whose errors aren't in that spread."}, {"model": "with no outer waters", "equation": "[In(H₂O)₆]³⁺ + NO₃⁻ ⇌ [In(NO₃)(H₂O)₅]²⁺ + H₂O", "known_error": "Against 553 binding constants that were measured, or follow from measured constants, ωB97M-V's values with no outer waters were 9.3 powers of ten off on average (185% of their mean size), with a mean error of +9.3. The other methods' average misses were: PBE0-D3(BJ) 10.0, r²SCAN-D4 10.1, LC-ωPBE-D3(BJ) 10.4, CCSD(T) 9.1 (on 188). Between like-charged cases that differ only in the ion or the ligand, the 2741 changes were off by 121% of their measured mean size, and 93% of the 1754 of a power of ten or more had the right sign. Within one oxidation state, the 2708 changes were off by 120% of their measured mean size, and 93% of the 1736 of a power of ten or more had the right sign. The check of ωB97M-V, whose marks were 2 powers of ten, 50% and 85%, was missed. For the 270 with a ligand that we class, like this one, as binding by one donor, the mean error was +6.9, with a standard deviation of 5.1. For the 51 with this case's charges, the mean error was +10.5, with a standard deviation of 5.4. For the 17 with this ion, the mean error was +11.2, with a standard deviation of 5.1. For the 27 with this ligand, the mean error was +2.0, with a standard deviation of 1.7.", "log₁₀ K of binding": {"ωB97M-V": 2.9, "PBE0-D3(BJ)": 2.7, "r²SCAN-D4": 3.5, "LC-ωPBE-D3(BJ)": 2.3, "CCSD(T)": 4.4}, "agreement": "The 5 methods agree in sign, and span 2.1, or 72% of ωB97M-V's value. They share the structures and the model of the water, whose errors aren't in that spread.", "in_another_continuum": {"ωB97M-V in C-PCM": 7.3}}], "free_energy's_parts_kJ_per_mol": {"ωB97M-V energy in a vacuum": -1133.9, "ωB97M-V SMD solvation": 1106.4, "B3LYP-D4 nuclear motion, with spin and symmetry": 11.2, "total with no outer waters": -16.3, "ωB97M-V change to the model with outer waters": 22.6, "total with 12 outer waters": 6.4}, "species": [{"species": "[In(H₂O)₆]³⁺", "spin": "singlet", "coordination_number": 6, "shape": "octahedral", "bonds_to_the_centre": [{"donor": "H₂O", "B3LYP-D4_lengths_Å": [2.191, 2.192, 2.193, 2.193, 2.197, 2.199], "ωB97M-V_bond_orders": [0.33, 0.33, 0.33, 0.33, 0.33, 0.33]}], "ωB97M-V_charges_e": {"In": 1.79, "H₂O, on average": 0.2}, "most_positive_proton": {"on": "O", "ωB97M-V_charge_e": 0.451, "B3LYP-D4_bond_length_Å": 0.974}, "ωB97M-V_levels_eV": {"highest filled": -13.05, "lowest empty": -0.287}, "ωB97M-V_dipole_D": 6.04, "ωB97M-V_SMD_solvation_energy_kJ_per_mol": -1974.4, "CCSD_T1_diagnostic": 0.0109, "B3LYP-D4_zero_point_energy_kJ_per_mol": 389.9, "symmetry_number": 24, "searched": {"relaxations by the learned potential": 264, "constitutions ranked by DFT": 9, "forms that DFT began to relax": 6}, "other_forms": [{"form": "[In(H₂O)₇]³⁺", "spin": "singlet", "shape": "capped trigonal prismatic", "donors": {"H₂O": 7}, "free_energy_above_it_with_no_outer_waters_kJ_per_mol": {"ωB97M-V": 15.3, "PBE0-D3(BJ)": 21.7, "r²SCAN-D4": 11.4, "LC-ωPBE-D3(BJ)": 23.9}}, {"form": "[In(H₂O)₈]³⁺", "spin": "singlet", "shape": "square antiprismatic", "donors": {"H₂O": 8}, "free_energy_above_it_with_no_outer_waters_kJ_per_mol": {"ωB97M-V": 23.5, "PBE0-D3(BJ)": 35.5, "r²SCAN-D4": 18.6, "LC-ωPBE-D3(BJ)": 40.1}}], "forms_compared_with_outer_waters": {"about": "Each is from its own search, and as DFT left it. Their free energies are by ωB97M-V and the learned potential's vibrations, and are unsure by about 10 kJ/mol. ", "forms": [{"form": "[In(H₂O)₆]³⁺", "spin": "singlet", "shape": "octahedral", "donors": {"H₂O": 6}, "free_energy_kJ_per_mol": 0}, {"form": "[In(H₂O)₈]³⁺", "spin": "singlet", "shape": "dodecahedral", "donors": {"H₂O": 8}}]}, "its_clusters_with_outer_waters": [{"hydrogen_bonds_given_to_the_outer_waters": 12, "hydrogen_bonds_taken_from_them": 3, "ωB97M-V_charge_on_them_e": 0.91, "B3LYP-D4_bonds_to_the_centre_Å": {"H₂O": [2.196, 2.199, 2.2, 2.203, 2.204, 2.215]}, "ωB97M-V_chemical_potential_less_that_with_no_outer_waters_kJ_per_mol": -68.6}, {"hydrogen_bonds_given_to_the_outer_waters": 12, "hydrogen_bonds_taken_from_them": 2, "ωB97M-V_charge_on_them_e": 0.98, "B3LYP-D4_bonds_to_the_centre_Å": {"H₂O": [2.168, 2.185, 2.198, 2.198, 2.219, 2.233]}, "ωB97M-V_chemical_potential_less_that_with_no_outer_waters_kJ_per_mol": -74.7}]}, {"species": "NO₃⁻", "spin": "singlet", "ωB97M-V_most_negative_donor's_charge_e": -0.6, "ωB97M-V_levels_eV": {"highest filled": -9.76, "lowest empty": 1.329}, "ωB97M-V_dipole_D": 0.0, "ωB97M-V_SMD_solvation_energy_kJ_per_mol": -255.6, "CCSD_T1_diagnostic": 0.0188, "B3LYP-D4_zero_point_energy_kJ_per_mol": 36.6, "symmetry_number": 6, "searched": {"relaxations by the learned potential": 132, "constitutions ranked by DFT": 1, "forms that DFT began to relax": 1}, "its_clusters_with_outer_waters": [{"hydrogen_bonds_given_to_the_outer_waters": 0, "hydrogen_bonds_taken_from_them": 5, "ωB97M-V_charge_on_them_e": -0.22, "ωB97M-V_chemical_potential_less_that_with_no_outer_waters_kJ_per_mol": 8.0}, {"hydrogen_bonds_given_to_the_outer_waters": 0, "hydrogen_bonds_taken_from_them": 5, "ωB97M-V_charge_on_them_e": -0.22, "ωB97M-V_chemical_potential_less_that_with_no_outer_waters_kJ_per_mol": 6.3}, {"hydrogen_bonds_given_to_the_outer_waters": 0, "hydrogen_bonds_taken_from_them": 6, "ωB97M-V_charge_on_them_e": -0.24, "ωB97M-V_chemical_potential_less_that_with_no_outer_waters_kJ_per_mol": 8.5}]}, {"species": "[In(NO₃)(H₂O)₅]²⁺", "spin": "singlet", "coordination_number": 6, "shape": "octahedral", "opposite_each_other": ["H₂O and H₂O", "H₂O and H₂O", "H₂O and O of NO₃"], "bonds_to_the_centre": [{"donor": "O of NO₃", "B3LYP-D4_lengths_Å": [2.185], "ωB97M-V_bond_orders": [0.37]}, {"donor": "H₂O", "B3LYP-D4_lengths_Å": [2.19, 2.197, 2.199, 2.2, 2.206], "ωB97M-V_bond_orders": [0.33, 0.33, 0.32, 0.32, 0.32]}], "ωB97M-V_charges_e": {"In": 1.73, "NO₃": -0.7, "H₂O, on average": 0.19}, "most_positive_proton": {"on": "O", "ωB97M-V_charge_e": 0.451, "B3LYP-D4_bond_length_Å": 0.974}, "ωB97M-V_levels_eV": {"highest filled": -10.963, "lowest empty": -0.152}, "ωB97M-V_dipole_D": 23.43, "ωB97M-V_SMD_solvation_energy_kJ_per_mol": -1092.8, "CCSD_T1_diagnostic": 0.0148, "B3LYP-D4_zero_point_energy_kJ_per_mol": 367.3, "symmetry_number": 4, "searched": {"relaxations by the learned potential": 528, "constitutions ranked by DFT": 22, "forms that DFT began to relax": 15}, "other_forms": [{"form": "[In(NO₃)(H₂O)₅]²⁺", "spin": "singlet", "shape": "pentagonal bipyramidal", "donors": {"O of NO₃": 2, "H₂O": 5}, "free_energy_above_it_with_no_outer_waters_kJ_per_mol": {"ωB97M-V": -5.5, "PBE0-D3(BJ)": 0.4, "r²SCAN-D4": -5.8, "LC-ωPBE-D3(BJ)": -1.5}}, {"form": "[In(NO₃)(H₂O)₆]²⁺", "spin": "singlet", "shape": "capped trigonal prismatic", "donors": {"O of NO₃": 1, "H₂O": 6}, "free_energy_above_it_with_no_outer_waters_kJ_per_mol": {"ωB97M-V": 8.6, "PBE0-D3(BJ)": 17.7, "r²SCAN-D4": 6.1, "LC-ωPBE-D3(BJ)": 17.9}}], "B3LYP-D4_harmonic_wavenumbers_cm⁻¹": "25 38 45 62 71 77 81 91 100 109 115 126 129 137 169 189 253 296 317 350 370 386 395 465 470 478 494 644 665 678 679 680 729 768 809 815 1075 1318 1505 1573 1574 1578 1579 1582 3564 3712 3712 3714 3717 3758 3786 3786 3787 3787", "B3LYP-D4_atoms_Å": "In 0.000 0.000 0.000; O 1.011 -0.452 1.883; N 1.817 0.326 2.535; O 1.943 1.507 2.191; O 2.421 -0.159 3.483; O 0.023 2.167 0.317; O 1.936 0.105 -1.054; O -1.928 -0.039 1.057; O -0.122 -2.183 -0.209; O -1.043 0.264 -1.918; H -1.931 -0.134 -1.964; H 0.560 -2.692 0.267; H 0.241 2.695 -0.472; H -2.465 -0.839 0.913; H 2.103 -0.608 -1.696; H 2.105 0.941 -1.524; H -2.512 0.719 0.872; H 0.724 2.343 0.983; H -0.558 -0.061 -2.699; H -0.125 -2.515 -1.124", "forms_compared_with_outer_waters": {"about": "Each is from its own search, and as DFT left it. Their free energies are by ωB97M-V and the learned potential's vibrations, and are unsure by about 10 kJ/mol. ", "forms": [{"form": "[In(NO₃)(H₂O)₅]²⁺", "spin": "singlet", "shape": "octahedral", "donors": {"O of NO₃": 1, "H₂O": 5}, "free_energy_kJ_per_mol": 0}, {"form": "[In(NO₃)(H₂O)₆]²⁺", "spin": "singlet", "shape": "capped trigonal prismatic", "donors": {"O of NO₃": 1, "H₂O": 6}, "free_energy_kJ_per_mol": 2}]}, "its_clusters_with_outer_waters": [{"hydrogen_bonds_given_to_the_outer_waters": 10, "hydrogen_bonds_taken_from_them": 2, "ωB97M-V_charge_on_them_e": 0.78, "B3LYP-D4_bonds_to_the_centre_Å": {"O of NO₃": [2.214], "H₂O": [2.155, 2.175, 2.195, 2.243, 2.246]}, "ωB97M-V_chemical_potential_less_that_with_no_outer_waters_kJ_per_mol": -50.4}], "the_first_cluster's_B3LYP-D4_atoms_Å": "In 0.000 0.000 0.000; O 1.062 -2.122 2.196; N 1.958 -1.286 2.071; O 1.775 -0.268 1.297; O 3.039 -1.365 2.657; O -0.113 1.955 0.991; O 1.436 0.929 -1.456; O -1.594 -0.580 1.361; O 0.264 -1.990 -0.784; O -1.511 0.515 -1.575; H -2.243 -0.167 -1.645; H 1.226 -2.294 -0.801; H -1.040 2.103 1.339; H -2.173 -1.343 1.071; H 1.161 0.646 -2.367; H 1.299 1.914 -1.433; H -2.168 0.204 1.574; H 0.119 2.687 0.365; H -1.049 0.475 -2.452; H -0.129 -2.157 -1.684; O 0.145 0.093 -3.686; H 0.114 0.448 -4.587; H -0.141 -0.849 -3.734; O -3.108 -2.612 0.562; H -3.929 -2.720 1.111; H -2.648 -3.465 0.594; O 2.783 -2.707 -0.726; H 3.045 -3.316 -1.433; H 3.290 -1.871 -0.894; O -3.215 -1.484 -1.888; H -3.288 -1.954 -1.018; H -4.117 -1.362 -2.218; O 0.598 3.483 -1.107; H 1.026 4.350 -1.156; H -0.312 3.583 -1.480; O -2.050 3.243 -1.781; H -2.339 3.439 -2.686; H -1.960 2.263 -1.741; O -2.611 1.845 1.870; H -3.213 2.370 1.284; H -2.802 2.116 2.800; O -4.037 3.395 0.147; H -3.393 3.409 -0.601; H -4.843 3.002 -0.222; O -5.343 -2.873 2.068; H -6.135 -2.510 1.640; H -5.272 -2.383 2.904; O -0.940 -2.347 -3.152; H -0.951 -3.226 -3.559; H -1.861 -2.160 -2.851; O 3.959 -0.273 -1.075; H 3.144 0.251 -1.229; H 4.485 -0.166 -1.882; O -3.040 2.525 4.496; H -3.936 2.319 4.808; H -2.932 3.472 4.678"}], "run_times": ["a search by a learned potential (OrbMol-v2, with a cheap continuum), with single points by B3LYP-D4 in C-PCM water in PySCF, 4 runs (3 to 25 atoms): 18 to 339 s each on 8 vCPUs (AMD EPYC).", "relaxation of the likeliest forms by B3LYP-D4 in C-PCM water, in PySCF, 5 runs (19 to 25 atoms): 99 to 1,072 s each on 8 vCPUs (AMD EPYC, Intel Xeon).", "a search by a learned potential (OrbMol-v2, with a cheap continuum), with single points and forces by B3LYP-D4 in C-PCM water in PySCF, 3 runs (23 to 25 atoms): 411 to 470 s each on 8 vCPUs (AMD EPYC).", "relaxation of the likeliest forms by B3LYP-D4 in C-PCM water, in PySCF, 2 runs (3 to 4 atoms): 17 to 21 s each on 4 vCPUs (AMD EPYC).", "vibrations by B3LYP-D4 in C-PCM water, in PySCF, 2 runs (3 to 4 atoms): 5 to 14 s each on 4 vCPUs (AMD EPYC, Intel Xeon).", "def2-TZVPD single points in PySCF, in four functionals in SMD water, and in ωB97M-V also in C-PCM and a vacuum, 14 runs (3 to 25 atoms): 11 to 1,012 s each on 4 vCPUs (AMD EPYC, Intel Xeon).", "vibrations by B3LYP-D4 in C-PCM water, in PySCF, 6 runs (19 to 25 atoms): 238 to 698 s each on 16 vCPUs (AMD EPYC, Intel Xeon).", "a search of outer waters by a learned potential (OrbMol-v2, with a cheap continuum), 10 runs (40 to 61 atoms): 620 to 1,457 s each on 32 vCPUs (AMD EPYC, Intel Xeon).", "relaxation with outer waters by B3LYP-D4 in C-PCM water, in PySCF, 10 runs (40 to 61 atoms): 320 to 1,641 s each on 16 vCPUs (AMD EPYC, Intel Xeon).", "def2-TZVPD single points in PySCF, in three functionals in SMD water, 2 runs (55 atoms): 1,072 to 1,727 s each on 16 vCPUs (AMD EPYC).", "def2-TZVPD single points in PySCF, in three functionals in SMD water, 5 runs (56 to 61 atoms): 801 to 1,000 s each on 32 vCPUs (AMD EPYC, Intel Xeon).", "vibrations with outer waters by B3LYP-D4 in C-PCM water, in PySCF, 10 runs (40 to 56 atoms): 1,091 to 2,172 s each on 32 vCPUs (AMD EPYC, Intel Xeon).", "def2-TZVPD single points in PySCF, in three functionals in SMD water, 3 runs (40 atoms): 1,095 to 1,129 s each on 8 vCPUs (Intel Xeon)."]}